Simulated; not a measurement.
{"formula": "BaSrTa2O7", "space_group": "Immm", "property": "spin–orbit splittings at the band edges", "method": {"name": "r²SCAN with spin–orbit coupling", "program": "dft", "known_error": "In our tests on 11 semiconductors with no atom heavier than tellurium, r²SCAN's split-off energies were typically 5% under the measured ones (in Carrier and Wei, arXiv:cond-mat/0403409), while its gaps are usually too narrow, and its spin splittings have had only one test against measurement (Sakano et al., arXiv:1205.3005)."}, "notes": ["The bands, and so the gap, were made self-consistent with spin–orbit coupling, with no atom moved.", "The crystal has an inversion, which with time reversal keeps every level twofold, so no band's spins are split.", "Coordinates of k are in the reciprocal axes of the conventional cell.", "The remaining notes are on the crystal's structure and ground state.", "The gap in r²SCAN is typically 20 to 30% too narrow, by our tests."], "structure": {"cell": {"a": 3.993, "b": 7.838, "c": 20.297}, "sites": [["Ba", "4i", 0, 0, 0.2379], ["Sr", "2a", 0, 0, 0], ["Sr", "2d", 0.5, 0, 0.5], ["Ta", "8l", 0, 0.252, 0.3972], ["O", "4h", 0, 0.2129, 0.5], ["O", "4i", 0, 0, 0.3876], ["O", "4j", 0.5, 0, 0.0794], ["O", "8l", 0, 0.2464, 0.0924], ["O", "8l", 0, 0.2966, 0.3072]], "relaxed_in": "r²SCAN", "starting_structure": "a measured one from the Crystallography Open Database"}, "values": {"r²SCAN_gap_without_the_coupling_eV": 2.74, "r²SCAN_gap_with_the_coupling_eV": 2.73, "valence_top_at": "zone-boundary point k = (0.5, 0, 0.5)", "conduction_bottom_at": "Γ", "valence_spin_splitting_meV": 0, "valence_spin_splitting_coefficient_α_eV_Å": 0, "conduction_spin_splitting_meV": 0, "conduction_spin_splitting_coefficient_α_eV_Å": 0}, "ground_state": {"method": "r²SCAN", "program": "dft", "energy_above_hull_meV_per_atom": 0, "magnetic_order": "none"}, "notes_on_the_results": {"notes": ["Without the coupling, neither edge is a threefold level that lies clear of the other bands, so no split-off energy is given."]}, "run_times": {"this_property": ["r²SCAN+SOC single point with band energies (22 atoms, 36 k-points, with a search for the band edges over many further k-points): 5.1 min on 16 vCPUs (AMD EPYC)."]}}